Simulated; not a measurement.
{"formula": "AgAuH2F8", "space_group": "C2/m", "property": "Bader charges", "method": {"name": "r²SCAN+rVV10, with Bader's analysis of the density", "program": "our DFT code", "known_error": "In our tests on over 100 crystals, our DFT code's and VASP's mean charges of an element differed by 0.01 e in the median, and by about 0.3 e at most, in perchlorates, where our DFT code's match a calculation with all the electrons."}, "notes": ["Sites are numbered by element in the order of the structure's list, and are given only where an element's atoms differ by 0.05 e or more.", "A Bader charge is not an oxidation state: in a salt it's usually smaller, and in an alloy it also counts how the atoms share the space.", "Our own script averages the atoms' charges, and gives any maximum of the density on a bond between two like atoms of a non-metal or metalloid to those atoms.", "The values leave out spin–orbit coupling.", "The remaining notes are on the crystal's structure and ground state.", "r²SCAN+rVV10 puts Cu's and Ag's filled d levels too high, so such a compound's gap is typically 1 to 2 eV too narrow, and can close."], "structure": {"cell": {"a": 7.904, "b": 5.395, "c": 6.971, "beta": 97.18}, "sites": [["Ag", "2a", 0, 0, 0], ["Au", "2c", 0, 0, 0.5], ["H", "4i", 0.3142, 0, 0.7937], ["F", "4i", 0.2437, 0, 0.5417], ["F", "4i", 0.3107, 0, 0.9289], ["F", "8j", -0.0054, 0.2328, 0.2891]], "relaxed_in": "r²SCAN+rVV10", "starting_structure": "a calculated one from the Alexandria database"}, "values": {"mean_charges_e": {"Ag": 0.94, "Au": 2.15, "H": 0.75, "F": -0.57}, "charges_of_unlike_sites_e": {"F1": -0.52, "F2": -0.75, "F3": -0.52}, "mean_basin_volumes_Å3": {"Ag": 19.1, "Au": 11.6, "H": 1.1, "F": 14.1}}, "ground_state": {"method": "r²SCAN+rVV10", "program": "our DFT code", "energy_above_hull_meV_per_atom": 53, "magnetic_order": "none"}, "run_times": {"this_property": ["Our DFT code, r²SCAN+rVV10 single point with Bader charges (12 atoms, 288 k-points): 9 s on 16 vCPUs (Intel Xeon)."]}}